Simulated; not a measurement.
{"formula": "Rb3Bi3US8", "space_group": "R-3m", "property": "band gap", "method": {"name": "HSE06, without phonons or spin–orbit coupling", "program": "dft", "known_error": "We have no test on such magnets, and in our tests on four magnetic dioxides of actinides HSE06 missed the measured gap by 0.3 eV on average."}, "notes": ["Whether the gap is direct is judged in the zone of the magnetic cell, which is twice as large as the crystal's primitive cell and folds its bands.", "Spin–orbit coupling, which is left out, may narrow this gap.", "In our tests on 266 insulators with bismuth, it took 0.45 eV off the gap in the median, and up to 1.7.", "HSE06 with spin–orbit coupling isn't set up here for magnets.", "The remaining notes are on the crystal's structure and ground state.", "A partly filled 5f shell has several states in r²SCAN, and a calculation can end in one that is up to 0.1 eV per atom above the lowest, with another gap and another ranking of the magnetic orders.", "The ground state's moments on uranium are the spins alone, without the orbital moments that spin–orbit coupling brings. The real moments on uranium, and their order, may be quite different, or they may vanish.", "r²SCAN puts the filled 5f levels of uranium too high and the empty ones too low, so the real gap may be much wider than r²SCAN's.", "The ground state's band edges weren't searched for again with spin–orbit coupling, so its gap with that may be too wide. The ground state's two gaps alone don't show whether spin–orbit coupling has inverted the bands.", "r²SCAN+rVV10 can choose the wrong magnetic order, or give one to a crystal that really has none."], "caution": "The crystal's structure or ground state is in some doubt; see the notes after the results.", "values": {"band_gap_eV": 2.22, "gap_type": "indirect", "least_direct_gap_eV": 2.42, "band_gap_with_spin_orbit_eV": null}, "structure": {"cell": {"a": 8.178, "c": 23.296}, "sites": [["Rb", "9d", 0.5, 0, 0.5], ["Bi", "9e", 0.5, 0, 0], ["U", "3a", 0, 0, 0], ["S", "6c", 0, 0, 0.2659], ["S", "18h", 0.1609, 0.8391, 0.0645]], "relaxed_in": "r²SCAN+rVV10", "starting_structure": "a calculated one from the Alexandria database"}, "ground_state": {"method": "r²SCAN+rVV10", "program": "dft", "energy_above_hull_meV_per_atom": 3, "band_gap_eV": 1.02, "band_gap_with_spin_orbit_eV": 0.47, "magnetic_order": "antiferromagnetic"}, "notes_on_the_results": {"notes": ["The remaining notes are on the crystal's structure and ground state.", "In its magnetic order, a distortion strains the crystal by up to 0.2%, which is averaged out in the structure that is given."]}, "run_times": {"this_property": ["HSE06 single point with band energies, 2 runs (30 atoms, 8 k-points, bands at 6 k-points, spin-polarised): 20 to 54 min each on 32 vCPUs.", "PBEsol+U single point, 2 runs (30 atoms, 4 k-points, spin-polarised): 50 s to 1.7 min each on 4 vCPUs (Intel Xeon).", "PBEsol+U search for the lowest filling of the orbitals (30 atoms, 4 k-points, spin-polarised, light settings): 2.7 min on 4 vCPUs (Intel Xeon).", "Together these used 40 vCPU-hours."]}}